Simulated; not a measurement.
{"formula": "Ba2La2Se5", "space_group": "Cmce", "property": "phonon spectrum", "method": {"name": "harmonic phonons by finite displacements in r²SCAN+rVV10", "program": "The DFT code for the forces and phonopy 4.13 for the interpolation, with our own scripts for the force constants and sums", "known_error": "In our tests of r²SCAN on insulators without moments, the highest optical frequency at Γ, without any longitudinal shift, was typically 1.3% from the measured one (91 crystals) and the entropy at 298 K 1.2% (62), with nine in ten within about 6 and 4%, but one soft polar mode was 30% too low."}, "notes": ["The force constants are from frozen waves at 6 distinct wavevectors, on a superlattice that is at least 16 Å across.", "The LO–TO splitting is from Born charges and ε∞ found by perturbation theory with r²SCAN.", "The optical frequencies at Γ are without the shift of the longitudinal modes.", "The sums over the modes are given whether or not the crystal survives to each temperature, and leave out anharmonicity and thermal expansion.", "An instability between the calculated wavevectors could be missed, as could a weak one to a uniform strain.", "The Debye temperature is that of a Debye spectrum with the same mean frequency, and can lie far from the usual one, which rests on the sound waves.", "The dispersion's lines are in the reciprocal axes of the conventional cell, and run from Γ up to the wave that doubles the primitive cell. A point with * is interpolated, which is least sure for the lowest branches, and can make a real mode imaginary. At ζ = 0 the longitudinal modes have their shift for that direction.", "Wavevectors q are in the reciprocal axes of the conventional cell.", "The remaining notes are on the crystal's structure and ground state.", "The gap in r²SCAN+rVV10 is typically 20 to 30% too narrow, by our tests."], "values": {"has_imaginary_modes": false, "highest_frequency_cm-1": 212, "optical_frequencies_at_gamma_cm-1": [46, 53, 63, 70, 71, 73, 77, 80, 80, 80, 82, 83, 87, 90, 90, 90, 96, 98, 98, 101, 102, 102, 106, 107, 108, 113, 113, 115, 116, 118, 119, 120, 120, 127, 127, 129, 134, 134, 141, 149, 149, 151, 152, 163, 163, 173, 173, 174, 177, 178, 188], "highest_longitudinal_frequency_at_gamma_cm-1": 212, "frequencies_at_zone_boundary_cm-1": {"q = (1, 0, 0)": [26, 36, 44, 52, 57, 63, 65, 74, 76, 76, 76, 76, 80, 82, 83, 85, 85, 87, 87, 94, 94, 97, 98, 100, 106, 107, 109, 110, 111, 112, 112, 116, 120, 121, 121, 122, 126, 126, 126, 134, 139, 141, 149, 150, 150, 150, 163, 173, 174, 174, 175, 189, 193, 201], "q = (0, 0, 1/2)": [41, 41, 42, 42, 61, 61, 68, 68, 73, 73, 80, 80, 81, 81, 83, 83, 84, 84, 94, 94, 97, 97, 105, 105, 106, 106, 109, 109, 111, 111, 112, 112, 118, 118, 119, 119, 127, 127, 135, 135, 141, 141, 151, 151, 160, 160, 165, 165, 173, 173, 178, 178, 192, 192], "q = (1/2, 1/2, 0)": [42, 42, 51, 51, 63, 63, 68, 68, 73, 73, 79, 79, 81, 81, 82, 82, 84, 84, 92, 92, 95, 95, 96, 96, 105, 105, 110, 110, 111, 111, 114, 114, 118, 118, 124, 124, 126, 126, 137, 137, 142, 142, 151, 151, 152, 152, 171, 171, 174, 174, 180, 180, 189, 189], "q = (1/2, 1/2, 1/2)": [49, 49, 55, 55, 56, 56, 63, 63, 72, 72, 75, 75, 81, 81, 82, 82, 88, 88, 93, 93, 96, 96, 103, 103, 104, 104, 107, 107, 110, 110, 113, 113, 117, 117, 118, 118, 127, 127, 146, 146, 147, 147, 150, 150, 151, 151, 165, 165, 172, 172, 175, 175, 194, 194], "q = (1, 0, 1/2)": [52, 52, 54, 54, 55, 55, 66, 66, 72, 72, 74, 74, 80, 80, 84, 84, 88, 88, 88, 88, 94, 94, 96, 96, 107, 107, 110, 110, 110, 110, 112, 112, 118, 118, 119, 119, 129, 129, 138, 138, 144, 144, 150, 150, 151, 151, 174, 174, 179, 179, 181, 181, 186, 186]}, "dispersion_cm-1": {"(ζ, 0, 0)": {"ζ = 0": [0, 0, 0, 46, 53, 63, 70, 71, 73, 77, 80, 80, 80, 82, 83, 87, 90, 90, 90, 98, 98, 101, 101, 102, 106, 107, 108, 113, 113, 115, 115, 115, 118, 119, 120, 120, 127, 127, 129, 133, 134, 141, 149, 149, 151, 152, 163, 173, 173, 173, 174, 178, 188, 212], "ζ = 1/2*": [16, 22, 45, 49, 51, 64, 66, 70, 71, 74, 78, 79, 79, 80, 83, 85, 87, 93, 94, 95, 98, 99, 99, 104, 105, 106, 106, 108, 112, 115, 117, 118, 119, 120, 121, 121, 124, 126, 127, 135, 136, 140, 149, 149, 150, 151, 164, 172, 174, 174, 174, 185, 189, 208], "ζ = 1": [26, 36, 44, 52, 57, 63, 65, 74, 76, 76, 76, 76, 80, 82, 83, 85, 85, 87, 87, 94, 94, 97, 98, 100, 106, 107, 109, 110, 111, 112, 112, 116, 120, 121, 121, 122, 126, 126, 126, 134, 139, 141, 149, 150, 150, 150, 163, 173, 174, 174, 175, 189, 193, 201]}, "(0, ζ, 0)": {"ζ = 0": [0, 0, 0, 46, 53, 63, 70, 71, 73, 77, 80, 80, 80, 82, 83, 87, 90, 90, 90, 96, 98, 100, 101, 102, 106, 107, 108, 112, 113, 113, 115, 115, 119, 120, 120, 120, 127, 129, 133, 134, 141, 149, 149, 151, 152, 163, 163, 164, 173, 173, 177, 178, 188, 198], "ζ = 1/2*": [34, 42, 55, 57, 60, 61, 66, 69, 70, 74, 77, 80, 80, 82, 82, 83, 85, 86, 88, 90, 95, 95, 99, 104, 106, 107, 109, 109, 110, 112, 112, 113, 116, 117, 122, 123, 124, 128, 137, 138, 141, 144, 149, 150, 151, 160, 166, 172, 173, 179, 179, 180, 185, 192], "ζ = 1": [26, 36, 44, 52, 57, 63, 65, 74, 76, 76, 76, 76, 80, 82, 83, 85, 85, 87, 87, 94, 94, 97, 98, 100, 106, 107, 109, 110, 111, 112, 112, 116, 120, 121, 121, 122, 126, 126, 126, 134, 139, 141, 149, 150, 150, 150, 163, 173, 174, 174, 175, 189, 193, 201]}, "(0, 0, ζ)": {"ζ = 0": [0, 0, 0, 46, 53, 63, 70, 71, 73, 77, 80, 80, 80, 82, 83, 87, 90, 90, 92, 96, 98, 98, 101, 102, 103, 106, 108, 113, 113, 115, 115, 115, 118, 119, 120, 120, 127, 129, 133, 134, 141, 149, 149, 151, 152, 163, 163, 163, 173, 174, 177, 178, 188, 198], "ζ = 1/4*": [21, 23, 37, 48, 51, 63, 64, 73, 73, 73, 80, 81, 82, 82, 83, 86, 87, 91, 94, 96, 96, 98, 99, 102, 104, 107, 108, 110, 111, 112, 114, 114, 117, 119, 121, 125, 129, 129, 130, 133, 140, 147, 150, 151, 155, 162, 164, 164, 173, 175, 176, 178, 188, 196], "ζ = 1/2": [41, 41, 42, 42, 61, 61, 68, 68, 73, 73, 80, 80, 81, 81, 83, 83, 84, 84, 94, 94, 97, 97, 105, 105, 106, 106, 109, 109, 111, 111, 112, 112, 118, 118, 119, 119, 127, 127, 135, 135, 141, 141, 151, 151, 160, 160, 165, 165, 173, 173, 178, 178, 192, 192]}}, "density_of_states": {"bin_width_cm-1": 20, "percent_of_modes": [0, 2, 7, 14, 20, 21, 10, 12, 10, 4, 0]}, "mean_frequency_cm-1": 111, "mean_frequency_by_element_cm-1": {"Ba": 89, "La": 103, "Se": 123}, "debye_temperature_of_the_mean_frequency_K": 213, "widest_gap_cm-1": 0, "zero_point_energy_meV_per_atom": 20.7, "vibrational_free_energy_meV_per_atom": {"50 K": 20, "100 K": 13, "200 K": -14, "298 K": -53, "600 K": -216, "1000 K": -492}, "vibrational_entropy_J_per_K_mol_atoms": {"50 K": 6.5, "100 K": 17.8, "200 K": 33.1, "298 K": 42.6, "600 K": 59.8, "1000 K": 72.5}, "isochoric_heat_capacity_J_per_K_mol_atoms": {"50 K": 12.0, "100 K": 20.0, "200 K": 23.5, "298 K": 24.3, "600 K": 24.8, "1000 K": 24.9}, "isochoric_specific_heat_at_298_K_J_per_g_K": 0.231, "mean_on_site_force_constant_N_per_m": {"Ba": 73, "La": 100, "Se": 78}, "rms_displacement_along_one_axis_at_298_K_Å": {"Ba": 0.104, "La": 0.094, "Se": 0.102}, "rms_displacement_along_one_axis_at_0_K_Å": {"Ba": 0.04, "La": 0.037, "Se": 0.045}, "rms_displacement_by_axis_at_298_K_Å": {"Ba": {"a": 0.089, "b": 0.11, "c": 0.11}, "La": {"a": 0.1, "b": 0.091, "c": 0.089}, "Se": {"a": 0.1, "b": 0.104, "c": 0.101}}}, "structure": {"cell": {"a": 15.768, "b": 8.296, "c": 8.306}, "sites": [["Ba", "8d", 0.2, 0, 0], ["La", "8f", 0, 0.1594, 0.3401], ["Se", "4a", 0, 0, 0], ["Se", "16g", 0.1266, 0.1526, 0.6508]], "relaxed_in": "r²SCAN+rVV10", "starting_structure": "a calculated one from the Alexandria database"}, "ground_state": {"method": "r²SCAN+rVV10", "program": "dft", "energy_above_hull_meV_per_atom": 6, "magnetic_order": "none"}, "notes_on_the_results": {"notes": ["The zone's boundary is listed only where a wave doubles the cell. The softest mode there has 48% of its kinetic energy on Se, 33% on La and 20% on Ba, and moves the atoms mostly along b.", "The spectrum has no gap wider than 6 cm⁻¹."]}, "run_times": {"this_property": ["r²SCAN+rVV10 single point, 49 runs: from 28 s (18 atoms, 48 k-points) to 4.0 min (36 atoms, 24 k-points) on 4 vCPUs, summing to 89 min.", "r²SCAN+rVV10 single point, 19 runs: from 24 s (18 atoms, 48 k-points) to 59 s (36 atoms, 24 k-points) on 16 vCPUs, summing to 14 min.", "r²SCAN+rVV10 single point, 3 runs (36 atoms, 24 k-points): 4 s each on one H100 GPU, summing to 11 s.", "r²SCAN+rVV10 single point, 2 runs (36 atoms, 24 k-points): 3.5 to 3.6 min each on 4 vCPUs (Intel Xeon).", "r²SCAN DFPT permittivity and Born charges with their ground state (18 atoms, 36 k-points, further k-points of its own for the field's response): 3.3 min on 16 vCPUs (Intel Xeon).", "phonopy, phonon spectrum and thermal properties from given force constants (18 atoms): 4 s on 4 vCPUs (AMD EPYC).", "phonopy, phonon density of states from given force constants (18 atoms): 2 s on 4 vCPUs (AMD EPYC).", "phonopy, phonon dispersion from given force constants (18 atoms): 2 s on 4 vCPUs (AMD EPYC).", "Together these used 11 vCPU-hours and 11 s of an H100."]}}